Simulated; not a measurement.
{"material": "amorphous HfSiO₄ on Si", "family": "amorphous insulators on silicon, germanium and other cubic channels", "design": {"channel": "Si", "host": "Hf", "guest": "Si", "share": 0.5, "nitrogen": 0}, "what": "one periodic stack of amorphous HfSiO₄ and Si(001), with two interfaces", "formula": "Hf20O96Si108", "method": "A stack is periodic, with two abrupt interfaces on Si(001), and has no native oxide, interlayer, hydrogen or fixed charge. The insulator has just enough extra anions to take the electrons of the faces' cut bonds. The insulator was melted and quenched between the faces by the learned potential PET-MAD, with every mass set to 25 u, under restraints that keep the channel whole, its back bonds free of anions, the anions apart and the film unpolarised. Then r²SCAN relaxed it for up to about eight steps at one k-point, with the channel's inner planes held, and lined up the two sides by the potentials at their atoms. The insulator's edges are medians over 6 cells of the glass alone, which PET-MAD quenched and r²SCAN relaxed. They are from PBE0 with 1/ε∞ of exact exchange, in one snapshot of PET-MAD's zero-point and 300 K vibrations. The channel's edges are HSE06's at r²SCAN's lattice, with the valence edge raised as spin–orbit coupling raises r²SCAN's. The code is our DFT code, but for the channel's lattice and spin–orbit shift and the glass's ε∞, which are VASP's.", "check_against_measurements": {"summary": "This method failed its check, against internal photoemission from one group on 12 channels and photoemission from seven groups on silicon. Between channels, a change in the insulator's conduction edge over the channel's valence edge was 0.68 eV off (root mean square), where 0.5 was allowed and predicting no change gives 0.70. A change of insulator was 0.69 eV off for electrons, against 0.64, and 0.87 for holes, against 0.92. Without silica, both were about twice as far off as predicting no change. Against internal photoemission, the conduction edges of insulators other than silica lay 0.5 eV too low on silicon, on average, and 0.5 eV too high on germanium. Barriers for holes were 0.7 eV too high on average, and Al₂O₃'s and HfO₂'s on silicon 0.9 to 2.3 eV too high. Nine of the alloy channels weren't compared, SiGe among them. The channel's gap, which the barrier for electrons subtracts, is unchecked, as are the density, the permittivity and the bonds.", "properties": {}}, "caveats": ["The potential feels no long-range field, and it sets where the ions near the interface end up, and so the interface's dipole. Melting eight pairs again in r²SCAN moved their mean barriers by up to 0.7 eV, and the standard errors leave that out.", "A stack has a gap if r²SCAN gives it over 0.3 eV at its one k-point. The others are averaged in, and the mean is unsound if they are the majority.", "By our own rule, a cell is partly crystallised if its cations' strongest Bragg peak is over half a perfect crystal's. Glassy ones have 0.15 to 0.4 of it, and some lie between.", "The hybrid's gaps of these glasses can miss those of real films by about 2 eV either way. Silica's is 9.9 eV against a measured 8.9 (Afanas'ev and Stesmans, 2000)."], "against_photoemission": "This very pair wasn't compared. In the check's Si₀.₆Hf₀.₄O₂ on Si, the insulator's conduction edge over the channel's valence edge is 0.28 eV above one group's measured value, and the barrier for holes is 1.22 eV above one group's measured value. This design may miss by another amount.", "this_stack": {"electron_barrier_ev": 1.86, "hole_barrier_ev": 4.583, "r2scan_gap_at_one_k_point_ev": 1.238}, "mean_of_all_stacks": {"electron_barrier_ev": 2.075, "hole_barrier_ev": 4.368, "percent_with_a_gap": 100.0}, "partly_crystallised": false, "strongest_bragg_peak_of_the_cations": 0.292, "mean_atom_of_the_channel_faces": {"bonds_to_insulator_anions": 2.062, "bonds_to_insulator_cations": 0.0, "bonds_along_the_face": 0.0, "share_with_under_four_bonds": 0.0}, "largest_force_left_ev_angstrom": 0.093, "quench_ps": 13.8, "structure_from_learned_potential": {"lattice_angstrom": [[10.88, 0.0, 0.0], [0.0, 10.88, 0.0], [0.0, 0.0, 33.489]], "sites_fractional": [["Si", 0.9722, 0.9862, 0.4043], ["Si", 0.2661, 0.2613, 0.4024], ["Si", 0.0255, 0.5116, 0.4081], ["Si", 0.2221, 0.7303, 0.4063], ["Si", 0.5229, 0.0244, 0.4091], ["Si", 0.7128, 0.2469, 0.4076], ["Si", 0.4702, 0.466, 0.4015], ["Si", 0.7708, 0.7755, 0.4117], ["Si", 0.1243, 0.3736, 0.3642], ["Si", 0.3768, 0.1174, 0.3656], ["Si", 0.1188, 0.8757, 0.366], ["Si", 0.3709, 0.6262, 0.3669], ["Si", 0.6143, 0.3706, 0.3606], ["Si", 0.8647, 0.1348, 0.3681], ["Si", 0.6269, 0.8767, 0.3689], ["Si", 0.8702, 0.6204, 0.3713], ["Si", 0.9961, 0.2488, 0.3256], ["Si", 0.2477, 0.9965, 0.3255], ["Si", 0.9943, 0.7451, 0.3265], ["Si", 0.2502, 0.5009, 0.3245], ["Si", 0.4938, 0.2424, 0.3226], ["Si", 0.7482, 0.0018, 0.3261], ["Si", 0.5009, 0.751, 0.3272], ["Si", 0.7495, 0.501, 0.3263], ["Si", 0.125, 0.125, 0.2843], ["Si", 0.375, 0.375, 0.2843], ["Si", 0.125, 0.625, 0.2843], ["Si", 0.375, 0.875, 0.2843], ["Si", 0.625, 0.125, 0.2843], ["Si", 0.875, 0.375, 0.2843], ["Si", 0.625, 0.625, 0.2843], ["Si", 0.875, 0.875, 0.2843], ["Si", 0.0, 0.0, 0.2437], ["Si", 0.25, 0.25, 0.2437], ["Si", 0.0, 0.5, 0.2437], ["Si", 0.25, 0.75, 0.2437], ["Si", 0.5, 0.0, 0.2437], ["Si", 0.75, 0.25, 0.2437], ["Si", 0.5, 0.5, 0.2437], ["Si", 0.75, 0.75, 0.2437], ["Si", 0.125, 0.375, 0.203], ["Si", 0.375, 0.125, 0.203], ["Si", 0.125, 0.875, 0.203], ["Si", 0.375, 0.625, 0.203], ["Si", 0.625, 0.375, 0.203], ["Si", 0.875, 0.125, 0.203], ["Si", 0.625, 0.875, 0.203], ["Si", 0.875, 0.625, 0.203], ["Si", 0.0, 0.25, 0.1624], ["Si", 0.25, 0.0, 0.1624], ["Si", 0.0, 0.75, 0.1624], ["Si", 0.25, 0.5, 0.1624], ["Si", 0.5, 0.25, 0.1624], ["Si", 0.75, 0.0, 0.1624], ["Si", 0.5, 0.75, 0.1624], ["Si", 0.75, 0.5, 0.1624], ["Si", 0.125, 0.125, 0.1218], ["Si", 0.375, 0.375, 0.1218], ["Si", 0.125, 0.625, 0.1218], ["Si", 0.375, 0.875, 0.1218], ["Si", 0.625, 0.125, 0.1218], ["Si", 0.875, 0.375, 0.1218], ["Si", 0.625, 0.625, 0.1218], ["Si", 0.875, 0.875, 0.1218], ["Si", 0.0072, 0.9932, 0.0842], ["Si", 0.2537, 0.25, 0.0838], ["Si", 0.0001, 0.5035, 0.0787], ["Si", 0.2533, 0.746, 0.0792], ["Si", 0.5068, 0.9957, 0.0793], ["Si", 0.7477, 0.2523, 0.0816], ["Si", 0.4956, 0.5003, 0.0808], ["Si", 0.7533, 0.7512, 0.079], ["Si", 0.1504, 0.3889, 0.0439], ["Si", 0.376, 0.1258, 0.0433], ["Si", 0.124, 0.8724, 0.0403], ["Si", 0.3778, 0.622, 0.0365], ["Si", 0.614, 0.3692, 0.0406], ["Si", 0.8925, 0.131, 0.0482], ["Si", 0.6429, 0.8846, 0.0352], ["Si", 0.8725, 0.6267, 0.0345], ["Si", 0.0411, 0.2388, 0.0119], ["Si", 0.2299, 0.0252, 0.0049], ["Si", 0.9819, 0.7817, 0.9953], ["Si", 0.2801, 0.4736, 0.9873], ["Si", 0.4757, 0.2547, 0.9976], ["Si", 0.8032, 0.0149, 0.9989], ["Si", 0.5323, 0.7301, 0.9988], ["Si", 0.7188, 0.5057, 0.9993], ["O", 0.8565, 0.4903, 0.775], ["Hf", 0.9742, 0.8881, 0.6067], ["O", 0.7338, 0.3364, 0.447], ["Hf", 0.5404, 0.1755, 0.8992], ["O", 0.157, 0.4461, 0.9573], ["O", 0.8457, 0.2021, 0.6618], ["O", 0.5478, 0.4965, 0.4415], ["Hf", 0.5762, 0.0072, 0.6413], ["Si", 0.6941, 0.7874, 0.5831], ["Hf", 0.6098, 0.034, 0.8121], ["O", 0.7358, 0.6047, 0.8309], ["O", 0.7609, 0.4033, 0.9655], ["O", 0.0795, 0.6363, 0.7448], ["Si", 0.3962, 0.2258, 0.6196], ["O", 0.0779, 0.3129, 0.6137], ["Si", 0.5039, 0.3315, 0.7997], ["Hf", 0.9476, 0.9391, 0.7706], ["Si", 0.7565, 0.4713, 0.8105], ["O", 0.9759, 0.3079, 0.9733], ["O", 0.5131, 0.1418, 0.6077], ["O", 0.6978, 0.5412, 0.4959], ["Si", 0.0456, 0.4483, 0.5969], ["O", 0.9121, 0.28, 0.9111], ["O", 0.1564, 0.7343, 0.6781], ["Hf", 0.1477, 0.7027, 0.8009], ["Hf", 0.1077, 0.1496, 0.6324], ["O", 0.7881, 0.1334, 0.9672], ["O", 0.9778, 0.0099, 0.6537], ["O", 0.2344, 0.1019, 0.8474], ["O", 0.0098, 0.448, 0.4517], ["Si", 0.7555, 0.1584, 0.7519], ["O", 0.5865, 0.8744, 0.6009], ["O", 0.8527, 0.0628, 0.7266], ["O", 0.3784, 0.2533, 0.6668], ["Hf", 0.4265, 0.8253, 0.8581], ["O", 0.1684, 0.8402, 0.7551], ["O", 0.4568, 0.9789, 0.9023], ["O", 0.9494, 0.7175, 0.6393], ["O", 0.6219, 0.6142, 0.9813], ["O", 0.0769, 0.924, 0.8257], ["O", 0.4683, 0.9709, 0.4505], ["O", 0.7249, 0.7437, 0.4565], ["Si", 0.7307, 0.2862, 0.6807], ["Hf", 0.8247, 0.2083, 0.8591], ["O", 0.1425, 0.2593, 0.907], ["O", 0.0969, 0.3122, 0.7446], ["Si", 0.0042, 0.821, 0.8519], ["Hf", 0.8178, 0.5594, 0.6441], ["O", 0.0714, 0.2102, 0.5048], ["Si", 0.3814, 0.896, 0.936], ["O", 0.711, 0.6722, 0.6134], ["O", 0.6833, 0.0777, 0.8653], ["O", 0.16, 0.3192, 0.8325], ["O", 0.2917, 0.9753, 0.9636], ["O", 0.3067, 0.8049, 0.9059], ["Hf", 0.3888, 0.8485, 0.4851], ["O", 0.5173, 0.1756, 0.9588], ["O", 0.1302, 0.7895, 0.6013], ["O", 0.5333, 0.2101, 0.828], ["O", 0.6219, 0.4223, 0.7974], ["O", 0.616, 0.1919, 0.6794], ["Si", 0.0448, 0.3548, 0.9292], ["Si", 0.2496, 0.4342, 0.831], ["Hf", 0.9965, 0.4667, 0.7405], ["O", 0.6031, 0.8577, 0.8414], ["O", 0.2097, 0.2035, 0.4437], ["O", 0.0751, 0.0761, 0.7669], ["O", 0.8909, 0.8994, 0.9823], ["O", 0.3914, 0.3439, 0.5904], ["O", 0.189, 0.5291, 0.8001], ["O", 0.3924, 0.4095, 0.8213], ["O", 0.9626, 0.8408, 0.7211], ["O", 0.4766, 0.8117, 0.9617], ["O", 0.5642, 0.3424, 0.5039], ["O", 0.5061, 0.7129, 0.4864], ["Hf", 0.4545, 0.1671, 0.7131], ["O", 0.08, 0.0287, 0.5837], ["O", 0.6179, 0.0984, 0.7532], ["Si", 0.1246, 0.1137, 0.472], ["O", 0.3259, 0.5742, 0.9475], ["O", 0.8777, 0.8788, 0.4188], ["O", 0.1265, 0.5487, 0.6228], ["O", 0.383, 0.3656, 0.9821], ["O", 0.4617, 0.0014, 0.6857], ["Hf", 0.4058, 0.3266, 0.5315], ["O", 0.2916, 0.8004, 0.8183], ["Si", 0.0913, 0.7661, 0.7198], ["O", 0.7976, 0.1514, 0.7977], ["Si", 0.8532, 0.0583, 0.6761], ["O", 0.0194, 0.0543, 0.4446], ["O", 0.7111, 0.4184, 0.6623], ["O", 0.822, 0.8682, 0.5793], ["Si", 0.1474, 0.1743, 0.7372], ["O", 0.0972, 0.7123, 0.8652], ["O", 0.4299, 0.9819, 0.8114], ["Hf", 0.4241, 0.5148, 0.8999], ["O", 0.3528, 0.1601, 0.5302], ["O", 0.4676, 0.2986, 0.7549], ["O", 0.0686, 0.4598, 0.5497], ["O", 0.9011, 0.4743, 0.6025], ["O", 0.7013, 0.2552, 0.9094], ["O", 0.0157, 0.4869, 0.9065], ["Si", 0.6503, 0.6842, 0.4942], ["O", 0.7737, 0.913, 0.7915], ["Hf", 0.2524, 0.0284, 0.552], ["Si", 0.8037, 0.2713, 0.9459], ["O", 0.0547, 0.7195, 0.9574], ["O", 0.3533, 0.8874, 0.5416], ["O", 0.6774, 0.7435, 0.5372], ["O", 0.1366, 0.1472, 0.6903], ["O", 0.2573, 0.5096, 0.8743], ["O", 0.4708, 0.3434, 0.897], ["O", 0.953, 0.757, 0.8074], ["O", 0.1212, 0.6244, 0.4162], ["O", 0.4866, 0.6563, 0.8708], ["O", 0.8143, 0.3755, 0.8412], ["Hf", 0.1039, 0.3874, 0.4984], ["O", 0.6209, 0.1339, 0.4209], ["O", 0.2792, 0.4132, 0.5016], ["O", 0.2666, 0.78, 0.4491], ["O", 0.287, 0.1258, 0.7518], ["O", 0.7694, 0.2887, 0.729], ["O", 0.88, 0.8412, 0.8757], ["Si", 0.6388, 0.4247, 0.4725], ["O", 0.1951, 0.0043, 0.4948], ["O", 0.9959, 0.1486, 0.8531], ["O", 0.9339, 0.5079, 0.6897], ["O", 0.1287, 0.1303, 0.9924], ["O", 0.747, 0.9715, 0.661], ["Hf", 0.2479, 0.9983, 0.7992], ["Si", 0.0982, 0.6884, 0.6351], ["Hf", 0.142, 0.6098, 0.9194], ["O", 0.2767, 0.1311, 0.6089], ["Si", 0.1314, 0.2017, 0.8616], ["Hf", 0.7614, 0.7783, 0.8337], ["O", 0.3663, 0.3655, 0.416]]}, "structure_after_r2scan": {"lattice_angstrom": [[10.88, 0.0, 0.0], [0.0, 10.88, 0.0], [0.0, 0.0, 33.489]], "sites_fractional": [["Si", 0.9722, 0.985, 0.4028], ["Si", 0.2646, 0.2674, 0.4003], ["Si", 0.0265, 0.5097, 0.408], ["Si", 0.2207, 0.7284, 0.4053], ["Si", 0.5244, 0.0261, 0.4082], ["Si", 0.7122, 0.2482, 0.4064], ["Si", 0.4702, 0.4681, 0.4003], ["Si", 0.7697, 0.7784, 0.4102], ["Si", 0.1226, 0.3765, 0.3627], ["Si", 0.3744, 0.1171, 0.3662], ["Si", 0.1184, 0.8745, 0.3654], ["Si", 0.3714, 0.6283, 0.3667], ["Si", 0.6137, 0.3717, 0.3599], ["Si", 0.8655, 0.1365, 0.3682], ["Si", 0.6269, 0.8789, 0.368], ["Si", 0.8691, 0.6192, 0.3722], ["Si", 0.9962, 0.2485, 0.325], ["Si", 0.2473, 0.9961, 0.3252], ["Si", 0.9933, 0.7435, 0.3264], ["Si", 0.2517, 0.5022, 0.324], ["Si", 0.4925, 0.2418, 0.3226], ["Si", 0.7494, 0.0032, 0.3256], ["Si", 0.5012, 0.7519, 0.3265], ["Si", 0.75, 0.5012, 0.3259], ["Si", 0.125, 0.125, 0.2843], ["Si", 0.375, 0.375, 0.2843], ["Si", 0.125, 0.625, 0.2843], ["Si", 0.375, 0.875, 0.2843], ["Si", 0.625, 0.125, 0.2843], ["Si", 0.875, 0.375, 0.2843], ["Si", 0.625, 0.625, 0.2843], ["Si", 0.875, 0.875, 0.2843], ["Si", 0.0, 0.0, 0.2437], ["Si", 0.25, 0.25, 0.2437], ["Si", 0.0, 0.5, 0.2437], ["Si", 0.25, 0.75, 0.2437], ["Si", 0.5, 0.0, 0.2437], ["Si", 0.75, 0.25, 0.2437], ["Si", 0.5, 0.5, 0.2437], ["Si", 0.75, 0.75, 0.2437], ["Si", 0.125, 0.375, 0.203], ["Si", 0.375, 0.125, 0.203], ["Si", 0.125, 0.875, 0.203], ["Si", 0.375, 0.625, 0.203], ["Si", 0.625, 0.375, 0.203], ["Si", 0.875, 0.125, 0.203], ["Si", 0.625, 0.875, 0.203], ["Si", 0.875, 0.625, 0.203], ["Si", 0.0, 0.25, 0.1624], ["Si", 0.25, 0.0, 0.1624], ["Si", 0.0, 0.75, 0.1624], ["Si", 0.25, 0.5, 0.1624], ["Si", 0.5, 0.25, 0.1624], ["Si", 0.75, 0.0, 0.1624], ["Si", 0.5, 0.75, 0.1624], ["Si", 0.75, 0.5, 0.1624], ["Si", 0.125, 0.125, 0.1218], ["Si", 0.375, 0.375, 0.1218], ["Si", 0.125, 0.625, 0.1218], ["Si", 0.375, 0.875, 0.1218], ["Si", 0.625, 0.125, 0.1218], ["Si", 0.875, 0.375, 0.1218], ["Si", 0.625, 0.625, 0.1218], ["Si", 0.875, 0.875, 0.1218], ["Si", 0.0068, 0.9935, 0.0841], ["Si", 0.2528, 0.2503, 0.0838], ["Si", 0.9997, 0.5032, 0.0787], ["Si", 0.2534, 0.7459, 0.0794], ["Si", 0.5067, 0.9954, 0.079], ["Si", 0.7471, 0.2525, 0.0816], ["Si", 0.4952, 0.5003, 0.0809], ["Si", 0.7529, 0.7516, 0.0786], ["Si", 0.1456, 0.3851, 0.043], ["Si", 0.3742, 0.1252, 0.043], ["Si", 0.1236, 0.8714, 0.0404], ["Si", 0.3762, 0.6217, 0.0362], ["Si", 0.613, 0.3685, 0.0405], ["Si", 0.8895, 0.1298, 0.0481], ["Si", 0.6423, 0.8846, 0.0342], ["Si", 0.8716, 0.6259, 0.0341], ["Si", 0.0376, 0.2338, 0.0114], ["Si", 0.2279, 0.024, 0.0049], ["Si", 0.9816, 0.7807, 0.9955], ["Si", 0.274, 0.4734, 0.99], ["Si", 0.4712, 0.2578, 0.9981], ["Si", 0.8039, 0.0121, 0.9989], ["Si", 0.5312, 0.7284, 0.9989], ["Si", 0.7169, 0.5054, 0.9994], ["O", 0.8562, 0.4734, 0.7737], ["Hf", 0.9753, 0.8766, 0.6044], ["O", 0.7359, 0.3391, 0.4457], ["Hf", 0.5404, 0.1805, 0.9004], ["O", 0.1527, 0.4455, 0.9571], ["O", 0.8397, 0.1859, 0.6587], ["O", 0.5463, 0.4961, 0.441], ["Hf", 0.5678, 0.9989, 0.6407], ["Si", 0.6889, 0.783, 0.5819], ["Hf", 0.6065, 0.0373, 0.8117], ["O", 0.7249, 0.6095, 0.8216], ["O", 0.7612, 0.4039, 0.9653], ["O", 0.0712, 0.62, 0.7454], ["Si", 0.3909, 0.223, 0.6185], ["O", 0.0618, 0.3011, 0.6139], ["Si", 0.5022, 0.3283, 0.7973], ["Hf", 0.9485, 0.9264, 0.7684], ["Si", 0.749, 0.4697, 0.8072], ["O", 0.9706, 0.3022, 0.972], ["O", 0.5039, 0.1332, 0.607], ["O", 0.6978, 0.5474, 0.4938], ["Si", 0.0394, 0.4335, 0.5932], ["O", 0.91, 0.286, 0.9096], ["O", 0.1457, 0.7124, 0.6776], ["Hf", 0.1459, 0.6991, 0.8008], ["Hf", 0.0997, 0.1383, 0.6302], ["O", 0.7907, 0.1293, 0.9662], ["O", 0.9708, 0.9936, 0.6522], ["O", 0.2271, 0.1043, 0.8464], ["O", 0.0183, 0.4387, 0.4512], ["Si", 0.7525, 0.1533, 0.75], ["O", 0.5803, 0.8677, 0.6], ["O", 0.8512, 0.0553, 0.7255], ["O", 0.3728, 0.2464, 0.666], ["Hf", 0.4232, 0.8253, 0.8579], ["O", 0.1518, 0.8294, 0.7534], ["O", 0.4539, 0.9747, 0.9018], ["O", 0.9441, 0.7027, 0.6358], ["O", 0.6175, 0.6106, 0.9798], ["O", 0.0687, 0.9242, 0.8252], ["O", 0.4719, 0.9704, 0.4497], ["O", 0.7179, 0.7498, 0.4547], ["Si", 0.7262, 0.2735, 0.6768], ["Hf", 0.8192, 0.2154, 0.8587], ["O", 0.1396, 0.2593, 0.9061], ["O", 0.093, 0.3021, 0.7408], ["Si", 0.9999, 0.8177, 0.8511], ["Hf", 0.8116, 0.5489, 0.6394], ["O", 0.0958, 0.1851, 0.5081], ["Si", 0.379, 0.8924, 0.936], ["O", 0.7033, 0.6638, 0.6107], ["O", 0.6819, 0.0806, 0.8645], ["O", 0.1641, 0.3266, 0.8324], ["O", 0.2907, 0.9721, 0.9638], ["O", 0.3025, 0.8025, 0.9055], ["Hf", 0.3826, 0.8564, 0.4842], ["O", 0.5131, 0.1781, 0.9589], ["O", 0.1308, 0.7764, 0.6013], ["O", 0.5328, 0.2112, 0.8269], ["O", 0.62, 0.4168, 0.7911], ["O", 0.6098, 0.1813, 0.677], ["Si", 0.0444, 0.3573, 0.9285], ["Si", 0.2588, 0.4383, 0.8324], ["Hf", 0.9881, 0.4535, 0.7366], ["O", 0.5986, 0.8601, 0.8395], ["O", 0.2004, 0.221, 0.4434], ["O", 0.0714, 0.0674, 0.7648], ["O", 0.8923, 0.8988, 0.9813], ["O", 0.394, 0.3447, 0.591], ["O", 0.2058, 0.5349, 0.8007], ["O", 0.3971, 0.4083, 0.8199], ["O", 0.9495, 0.8218, 0.7194], ["O", 0.4747, 0.8055, 0.9605], ["O", 0.5732, 0.3461, 0.5045], ["O", 0.5008, 0.7187, 0.487], ["Hf", 0.4487, 0.1585, 0.7116], ["O", 0.0766, 0.0189, 0.5817], ["O", 0.6157, 0.0909, 0.7511], ["Si", 0.1357, 0.1071, 0.4683], ["O", 0.319, 0.578, 0.9495], ["O", 0.8778, 0.8798, 0.4188], ["O", 0.1208, 0.5338, 0.6191], ["O", 0.3813, 0.3687, 0.9808], ["O", 0.4522, 0.9926, 0.6846], ["Hf", 0.4154, 0.3319, 0.532], ["O", 0.2868, 0.8054, 0.8171], ["Si", 0.0784, 0.7469, 0.7188], ["O", 0.7871, 0.1594, 0.7964], ["Si", 0.8472, 0.0436, 0.675], ["O", 0.0252, 0.0509, 0.4432], ["O", 0.7088, 0.4034, 0.6566], ["O", 0.817, 0.8639, 0.5808], ["Si", 0.143, 0.1635, 0.7344], ["O", 0.0959, 0.7114, 0.8642], ["O", 0.4251, 0.9871, 0.811], ["Hf", 0.4299, 0.5204, 0.9049], ["O", 0.3603, 0.1671, 0.5283], ["O", 0.4607, 0.2889, 0.7535], ["O", 0.0719, 0.4313, 0.5466], ["O", 0.8961, 0.4684, 0.597], ["O", 0.7021, 0.253, 0.9109], ["O", 0.0181, 0.4882, 0.9048], ["Si", 0.6455, 0.689, 0.4924], ["O", 0.7762, 0.9146, 0.7914], ["Hf", 0.2451, 0.042, 0.5467], ["Si", 0.8094, 0.2709, 0.9471], ["O", 0.0531, 0.7195, 0.9569], ["O", 0.344, 0.8992, 0.5417], ["O", 0.6776, 0.7461, 0.5355], ["O", 0.1323, 0.1318, 0.6878], ["O", 0.2674, 0.5102, 0.8759], ["O", 0.4754, 0.3502, 0.8971], ["O", 0.9502, 0.752, 0.8066], ["O", 0.1205, 0.6232, 0.4168], ["O", 0.4854, 0.6581, 0.8719], ["O", 0.7953, 0.3838, 0.8428], ["Hf", 0.1189, 0.3676, 0.4948], ["O", 0.6207, 0.1363, 0.4208], ["O", 0.2883, 0.4142, 0.5014], ["O", 0.2691, 0.7778, 0.4477], ["O", 0.2821, 0.1179, 0.7494], ["O", 0.7666, 0.28, 0.7248], ["O", 0.8749, 0.8357, 0.8747], ["Si", 0.6418, 0.4279, 0.4713], ["O", 0.2221, 0.0004, 0.4858], ["O", 0.9913, 0.1619, 0.8493], ["O", 0.9244, 0.5012, 0.6866], ["O", 0.1268, 0.1282, 0.9911], ["O", 0.7358, 0.9598, 0.6624], ["Hf", 0.2433, 0.9983, 0.7996], ["Si", 0.0929, 0.6722, 0.6332], ["Hf", 0.1436, 0.6105, 0.9197], ["O", 0.2677, 0.1363, 0.6056], ["Si", 0.1275, 0.2085, 0.8603], ["Hf", 0.756, 0.7792, 0.8319], ["O", 0.3656, 0.3687, 0.4149]]}, "definitions": "The barrier for holes is the channel's valence edge less the insulator's, and that for electrons is the insulator's conduction edge less the channel's. By our own rule, the glass's valence edge passes over one filled level for every 20 anions, which in oxides usually puts it 0.2 to 0.7 eV under the highest, and with nitrogen can put it further. Its conduction edge passes over up to as many empty levels that are spread over fewer than ten atoms.", "run_times": ["r²SCAN and HSE06 on the channel's crystal in our DFT code (8 atoms): 26 s on 16 vCPUs (Intel Xeon).", "melt, quench and vibrations of the glass with PET-MAD, 6 runs (108 atoms): 848 to 2,033 s each on 4 vCPUs (AMD EPYC, Intel Xeon).", "r²SCAN relaxation of the glass in our DFT code, 6 runs (108 atoms): 125 to 521 s each on 16 vCPUs (AMD EPYC, Intel Xeon).", "levels of the glass in our DFT code, once with HSE06 and twice with dielectric-dependent PBE0, 6 runs (108 atoms): 339 to 556 s each on 16 vCPUs (AMD EPYC).", "melt and quench of the insulator on the channel with PET-MAD, 10 runs (224 atoms): 469 to 1,367 s each on 16 vCPUs (AMD EPYC, Intel Xeon).", "r²SCAN relaxation of the stack in our DFT code, 10 runs (224 atoms): 156 to 368 s each on 16 vCPUs (AMD EPYC, Intel Xeon)."]}